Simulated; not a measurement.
{"formula": "Pd3Te2", "space_group": "Ibam", "property": "orbital make-up of the electronic states", "method": {"name": "r²SCAN, with Löwdin's projections of the states", "program": "our DFT code", "known_error": "In our tests on 61 crystals, our DFT code and VASP agreed within 0.05 eV on a centre and 1 point on a share nine times in ten, but another choice of orbitals often changes a share by 10 to 60% of itself, and typically moves a centre by 0.1 eV, or by 0.3 for an early metal's d and 0.7 for a metal's p."}, "notes": ["Our DFT code projects the states on free atoms' orbitals, made orthogonal by Löwdin's method, and our own script averages over energy, so counts and shares are approximate.", "A shell's centre is the mean energy of the middle 80% of its filled states, over all its element's atoms, and its marks are the means around their 10% and 90% points. Its count includes its share of the bonds, so a formally empty shell has one too.", "Energies are from the Fermi level, and states are counted down to −12 eV, or −17 for Te 5s and Te 5p. A shell may have gaps between its marks, so its centre is a mean and needn't be a level. Weight in a distant band can pull a mark far out, and the centre too.", "Densities of states are of both spins, and are converged to about 5%, except beside narrow peaks and in dips. Those at the Fermi level are averaged over about 0.1 eV, so beside a steep edge they take in its tail.", "The rest of the states lies in shells that aren't named, such as most elements' outer s, or in no orbital, as between the atoms. Most metals' empty p shells aren't projected on, so their neighbours' counts and shares take in part of that weight.", "These states are calculated without spin–orbit coupling, which would split Te 5p."], "structure": {"cell": {"a": 6.565, "b": 10.977, "c": 5.554}, "sites": [["Pd", "4a", 0, 0, 0.25], ["Pd", "8j", 0.1493, 0.3904, 0], ["Te", "8j", 0.2509, 0.146, 0]], "relaxed_in": "r²SCAN", "starting_structure": "a calculated one from the Alexandria database"}, "values": {"filled_shells": {"Pd 4d": {"electrons_per_atom": 9.2, "centre_eV": -3.07, "lower_mark_eV": -5.1, "upper_mark_eV": -1.5}, "Te 5s": {"electrons_per_atom": 1.8, "centre_eV": -12.13, "lower_mark_eV": -13.1, "upper_mark_eV": -5.4}, "Te 5p": {"electrons_per_atom": 4.1, "centre_eV": -4.27, "lower_mark_eV": -6.3, "upper_mark_eV": -0.8}}, "states_at_the_fermi_level_per_eV_per_atom": 0.59, "mean_states_per_eV_per_atom_in_ranges_from_the_fermi_level": {"−1.5 to 0 eV": 0.6, "−0.3 to 0 eV": 0.63, "0 to 0.3 eV": 0.52, "0 to 1.5 eV": 0.47}, "shares_at_the_fermi_level_percent": {"Pd 4d": 46, "Te 5p": 43, "Te 5s": 4, "the rest": 7}, "states_at_the_fermi_level_per_eV_per_atom_of_its_element": {"Pd 4d": 0.46, "Te 5s": 0.055, "Te 5p": 0.64}}, "ground_state": {"method": "r²SCAN", "program": "our DFT code", "energy_above_hull_meV_per_atom": 60, "magnetic_order": "none"}, "notes_on_the_results": {"notes": ["Within 1.5 eV of the Fermi level the density of states, per eV and atom and averaged over about 0.1 eV, is highest (0.91) at the lower end of that range. Within 1.5 eV of the Fermi level it is lowest (0.29) at the upper end of that range.", "The remaining notes are on the crystal's structure and ground state.", "The crystal lies 60 meV per atom above another structure of this formula, one from OQMD in space group R32."]}, "run_times": {"this_property": ["Our DFT code, r²SCAN single point with density of states (10 atoms, 7×7×7 k-mesh, 13×13×13 k-mesh for the density of states): 50 s on 16 vCPUs (AMD EPYC)."]}}